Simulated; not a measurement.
{"formula": "K3H2Br", "space_group": "P-3m1", "property": "spin–orbit splittings at the band edges", "method": {"name": "r²SCAN with spin–orbit coupling", "program": "dft", "known_error": "In our tests on 11 semiconductors with no atom heavier than tellurium, r²SCAN's split-off energies were typically 5% under the measured ones (in Carrier and Wei, arXiv:cond-mat/0403409), while its gaps are usually too narrow, and its spin splittings have had only one test against measurement (Sakano et al., arXiv:1205.3005)."}, "notes": ["The bands, and so the gap, were made self-consistent with spin–orbit coupling, with no atom moved.", "The crystal has an inversion, which with time reversal keeps every level twofold, so no band's spins are split.", "Coordinates of k are in the reciprocal axes of the conventional cell.", "The remaining notes are on the crystal's structure and ground state.", "The gap in r²SCAN+rVV10 is typically 20 to 30% too narrow, by our tests."], "values": {"r²SCAN_gap_without_the_coupling_eV": 4.2, "r²SCAN_gap_with_the_coupling_eV": 4.2, "valence_top_at": "near k = (0.33, 0.33, 0.17)", "conduction_bottom_at": "Γ", "valence_spin_splitting_meV": 0, "valence_spin_splitting_coefficient_α_eV_Å": 0, "conduction_spin_splitting_meV": 0, "conduction_spin_splitting_coefficient_α_eV_Å": 0}, "structure": {"cell": {"a": 4.216, "c": 10.39}, "sites": [["K", "1a", 0, 0, 0], ["K", "2d", "1/3", "2/3", 0.3006], ["H", "2d", "1/3", "2/3", 0.8499], ["Br", "1b", 0, 0, 0.5]], "relaxed_in": "r²SCAN+rVV10", "starting_structure": "a calculated one from the Open Quantum Materials Database"}, "ground_state": {"method": "r²SCAN+rVV10", "program": "dft", "energy_above_hull_meV_per_atom": 26, "magnetic_order": "none"}, "notes_on_the_results": {"notes": ["Without the coupling, neither edge is a threefold level that lies clear of the other bands, so no split-off energy is given."]}, "run_times": {"this_property": ["r²SCAN single point, 2 runs (6 atoms): 4 s (72 k-points) and 8 s (243 k-points) on 4 vCPUs (Intel Xeon).", "r²SCAN single point with band energies, 2 runs (6 atoms, 72 k-points): 11 s (bands at 39 k-points) and 12 s (bands at 58 k-points) on 4 vCPUs (Intel Xeon).", "r²SCAN+SOC single point with band energies (6 atoms, 72 k-points, with a search for the band edges over many further k-points): 4 s on 16 vCPUs (Intel Xeon).", "Together these used 3.4 vCPU-minutes."]}}